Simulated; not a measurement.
{"formula": "GdCo3O6", "space_group": "C2/m", "property": "refractive index and optical absorption", "method": {"name": "r²SCAN+U by independent particles, moved to HSE06's gap, without excitons, local fields, phonons or spin–orbit coupling", "program": "dft", "known_error": "In our test on pyrite, in which so large a shift was set by d levels, this method put the edge of absorption over 1 eV too high."}, "notes": ["In a magnet one shift for all transitions is crude, and those within an ion's own shell, which colour many such crystals, are missing. r²SCAN+U misplaces the f levels of Gd, so the transitions from or to them are unreliable.", "The onsets share the error of HSE06's gap. In our tests on eight compounds of Cr, Fe, Co or Ni without moments, HSE06's gap was always wider than the measured one, by 0.5 to 2.3 eV, about as much as it lay above plain r²SCAN's.", "Coordinates of k are in the reciprocal axes of the conventional cell.", "The remaining notes are on the crystal's structure and ground state.", "In our tests on oxides, the gap in r²SCAN with a U missed measured ones by 0.5 eV on average, and was about as often too wide as too narrow.", "r²SCAN+U can choose the wrong magnetic order, or give one to a crystal that really has none."], "caution": "Some of these results are doubtful; see the notes after them.", "structure": {"cell": {"a": 4.884, "b": 8.454, "c": 5.566, "beta": 106.91}, "sites": [["Gd", "2a", 0, 0, 0], ["Co", "2d", 0, 0.5, 0.5], ["Co", "4h", 0, 0.1683, 0.5], ["O", "4i", 0.227, 0, 0.6879], ["O", "8j", 0.2306, 0.3343, 0.6897]], "relaxed_in": "r²SCAN+U (U = 2.3 eV on Co)", "starting_structure": "a guess, made by putting other elements into another crystal's structure, and relaxing or resizing it with learned potentials"}, "values": {"refractive_index_at_long_wavelengths": 2.23, "electronic_permittivity": 4.97, "refractive_index_at_589_nm": 2.31, "refractive_index_at_589_nm_by_polarisation": {"perpendicular to the ab plane": 2.23, "along a": 2.35, "along b": 2.35}, "birefringence_at_long_wavelengths": 0.101, "birefringence_at_589_nm": 0.119, "abbe_number": 20, "onset_of_direct_absorption_at_1_per_μm_eV": 4.21, "onset_above_band_gap_eV": 0.1, "onset_of_direct_absorption_at_10_per_μm_eV": 4.35, "direct_absorption_at_589_nm_per_μm": 0, "efficiency_of_an_ideal_solar_cell_0.5_μm_thick_by_direct_absorption_percent": 0.0}, "ground_state": {"method": "r²SCAN+U", "program": "dft", "energy_above_hull_meV_per_atom": 20, "magnetic_order": "ferromagnetic", "kind_of_order_is_decided_in_this_method": false}, "notes_on_the_results": {"notes": ["The shift to HSE06's gap, of 1.35 eV, is probably set by d or f levels. It would then be false for the other transitions, and this spectrum far from the real one.", "Every transition is moved up by 1.35 eV, which makes the least direct gap 4.20 eV, as in HSE06. The band gap in HSE06 is 4.11 eV, and without phonons nothing is absorbed between the two.", "The transition across r²SCAN+U's least direct gap, at a point near k = (0.21, 0.62, 0.27), is weak: its Kane energy 2|p|²/m is 0.33 eV, as a mean over polarisations. The first transition at that point whose mean Kane energy is 1 eV or more lies 1.38 eV higher.", "The polarisations' onsets lie close together: their spread, from where one reaches 1 per μm to where all do, is 0.03 eV.", "Up to 11 eV, the mean ε₂, smoothed by 0.1 eV, has peaks of 7.2 at 5.9 eV, 6.8 at 7.5 eV and 3.9 at 9.6 eV.", "If this gap lies between the filled and the empty d levels of Co, HSE06 may overstate it, since in pyrite it sets such levels over 1 eV farther apart than GW does (Zhang and Jiang, 2021, Front. Chem. 9, 747972). The onsets would then be too high, and the index too low.", "The remaining notes are on the crystal's structure and ground state.", "The magnetic order is undecided, since the lowest states are too close to rank with confidence."]}, "run_times": {"this_property": ["HSE06 single point with band energies (10 atoms, 63 k-points, bands at 13 k-points, spin-polarised): 25 s on 16 vCPUs (Intel Xeon).", "r²SCAN+U single point with independent-particle optics (10 atoms, 384 k-points, 110 bands, k·p interpolation between the k-points, spin-polarised): 49 s on 16 vCPUs (Intel Xeon).", "r²SCAN+U single point with independent-particle optics (10 atoms, 384 k-points, 1 k-point for the optics, 43 empty bands, spin-polarised): 1.7 min on 16 vCPUs (Intel Xeon).", "Together these used 47 vCPU-minutes."]}}